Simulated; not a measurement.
{"formula": "SnNS", "space_group": "P2_1/c", "property": "electronic permittivity and Born charges", "method": {"name": "HSE06 perturbation theory, with the ions held, on the structure from r²SCAN+rVV10", "program": "dft", "known_error": "In our tests of HSE06 on 19 crystals without moments, the electronic permittivity was typically 2% from the measured one, and at worst 35% too low."}, "notes": ["The indices and the reflectance, at normal incidence, hold well below the gap and above the vibrations, and the polarisability is by Clausius and Mossotti's relation. A single permittivity is a mean over directions, and the single index and the reflectance follow from the mean electronic permittivity. The principal indices are listed lowest first, and the birefringence is their spread.", "Tensors have x along a and y in the plane of a and b, and a Born tensor is that of the atom at its site's listed position, with a row for each direction of the field.", "The values leave out spin–orbit coupling.", "The remaining notes are on the crystal's structure and ground state.", "The gap in r²SCAN+rVV10 is typically 20 to 30% too narrow, by our tests."], "caution": "Some of these results are doubtful; see the notes after them.", "values": {"electronic_permittivity": 7.65, "refractive_index": 2.77, "principal_refractive_indices": [1.819, 3.115, 3.152], "birefringence": 1.332, "reflectance_below_the_gap": 0.22, "electronic_polarisability_Å3_per_formula_unit": 12.3, "electronic_permittivity_tensor": [[3.63, 0, -1.43], [0, 9.7, 0], [-1.43, 0, 9.61]], "born_charges_e": [{"site": "Sn", "mean": 3.59, "tensor": [[1.23, 0, -0.82], [-0.02, 4.8, -0.01], [-0.82, 0.01, 4.75]]}, {"site": "N", "mean": -0.02, "tensor": [[-0.02, 0.01, -0.02], [0, -0.02, -0.01], [-0.01, -0.01, -0.04]]}, {"site": "S", "mean": -3.57, "tensor": [[-1.21, -0.01, 0.84], [-0.04, -4.78, 0.01], [0.83, 0.02, -4.71]]}]}, "structure": {"cell": {"a": 9.331, "b": 4.037, "c": 8.149, "beta": 102.59}, "sites": [["Sn", "4e", 0.1607, 0.2479, 0.1648], ["N", "4e", 0.514, 0.0841, 0.0539], ["S", "4e", 0.1194, 0.7498, 0.4046]], "relaxed_in": "r²SCAN+rVV10", "starting_structure": "a calculated one from the Alexandria database"}, "ground_state": {"method": "r²SCAN+rVV10", "program": "dft", "energy_above_hull_meV_per_atom": 65, "magnetic_order": "none"}, "notes_on_the_results": {"notes": ["Light that passes straight through the layers has indices of 3.115 and 3.152, which differ by 0.037.", "The structure's stability wasn't tested in HSE06. In r²SCAN+rVV10 a vibration at Γ is imaginary, at 78i cm⁻¹."]}, "run_times": {"this_property": ["HSE06 single point (12 atoms, 18 k-points): 9 s on 16 vCPUs (AMD EPYC).", "HSE06 DFPT permittivity and Born charges with their ground state (12 atoms, 18 k-points, further k-points of its own for the field's response): 8.9 min on 16 vCPUs (AMD EPYC).", "Together these used 2.4 vCPU-hours."]}}